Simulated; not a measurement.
{"material": "amorphous Mg₀.₆Hf₀.₄O₁.₄ on 4H-SiC", "family": "amorphous insulators on GaN and silicon carbide", "design": {"channel": "4H-SiC", "host": "Mg", "guest": "Hf", "share": 0.4, "nitrogen": 0}, "what": "one cell of amorphous Mg₀.₆Hf₀.₄O₁.₄", "formula": "Hf19Mg28O66", "method": "Quenched from the melt with the learned potential PET-MAD, which also gave the vibrations, and relaxed with its cell in r²SCAN (our DFT code). The gap with vibrations is from one snapshot, so its difference from the gap at rest is noisy. A gap is at Γ. It passes over one filled level for every 20 anions, and up to as many empty ones that are spread over fewer than ten atoms. The optical permittivity is from r²SCAN in VASP.", "check_against_measurements": {"summary": "Barriers for holes were compared with 18 photoemission values from three groups, mostly of simple oxides on GaN. A change of insulator within one group's values was 0.63 eV off, against 1.03 eV for predicting no change, but among the metal oxides alone it was hardly better than predicting no change. Barriers for electrons failed the same check (1.6 eV off, no better than no change), and oxynitrides, the interface's own dipole and the other properties are unchecked.", "properties": {"barrier for holes": {"bar": "missed, with an error in a change of 0.63 eV, where 0.5 was allowed and predicting no change gives 1.03", "least_change_taken_as_resolved": "0.65 eV"}}, "failed": {"barrier for electrons": "an error in a change of 1.63 eV, against a bar of 0.50 and 1.60 for predicting no change"}}, "caveats": ["The hybrid's gaps of these glasses can miss those of real films by about 2 eV either way. Silica's is 9.9 eV against a measured 8.9 (Afanas'ev and Stesmans, 2000), and MgO's barriers on GaN are 2.3 eV for holes and 0.1 for electrons, against a measured 1.2 and 2.8 (Supardan and colleagues, 2019)."], "caution": "Some of these results are doubtful; see the notes after them.", "quench_ps": 15.0, "partly_crystallised": false, "density_g_cm3": 6.234, "optical_permittivity_zz": 3.496, "gap_ev": {"r2scan": 4.344, "hse06": 5.348, "dielectric_dependent_pbe0": 6.428, "dielectric_dependent_pbe0_with_vibrations": 6.179}, "cations": {"Hf": {"anions_around": 6.316, "median_bond_angstrom": 2.102}, "Mg": {"anions_around": 4.786, "median_bond_angstrom": 2.032}}, "largest_force_left_ev_angstrom": 0.054, "structure_from_learned_potential": {"lattice_angstrom": [[11.079, 0.0, 0.0], [0.0, 11.079, 0.0], [0.0, 0.0, 11.079]], "sites_fractional": [["Hf", 0.7586, 0.0193, 0.3709], ["O", 0.5037, 0.9822, 0.5515], ["O", 0.661, 0.3623, 0.8223], ["O", 0.5995, 0.1108, 0.3987], ["O", 0.623, 0.1329, 0.6724], ["Hf", 0.1882, 0.621, 0.5822], ["Hf", 0.8062, 0.3444, 0.9131], ["O", 0.7646, 0.6286, 0.4671], ["O", 0.9219, 0.2862, 0.5231], ["O", 0.4194, 0.054, 0.8295], ["O", 0.376, 0.8262, 0.9039], ["Mg", 0.1347, 0.7499, 0.1035], ["Mg", 0.16, 0.3245, 0.1438], ["O", 0.3098, 0.743, 0.6729], ["O", 0.3213, 0.4822, 0.5502], ["O", 0.5597, 0.5472, 0.0431], ["Mg", 0.5896, 0.8415, 0.1749], ["Mg", 0.7171, 0.1362, 0.146], ["O", 0.8713, 0.6919, 0.9074], ["Hf", 0.9907, 0.4063, 0.6536], ["O", 0.0502, 0.1284, 0.931], ["O", 0.151, 0.8902, 0.9771], ["Hf", 0.5351, 0.9327, 0.9071], ["Mg", 0.0935, 0.2898, 0.8732], ["Mg", 0.4652, 0.6788, 0.7362], ["Mg", 0.4292, 0.6753, 0.0042], ["O", 0.261, 0.0885, 0.0577], ["O", 0.4788, 0.9835, 0.0845], ["O", 0.0674, 0.0321, 0.5011], ["O", 0.8139, 0.4875, 0.0313], ["O", 0.555, 0.6147, 0.5831], ["Mg", 0.3109, 0.9058, 0.0709], ["Mg", 0.3556, 0.6795, 0.2838], ["O", 0.8555, 0.2088, 0.7693], ["O", 0.1648, 0.4745, 0.7143], ["O", 0.7079, 0.9753, 0.8465], ["Hf", 0.2947, 0.4137, 0.3699], ["Hf", 0.2682, 0.3149, 0.646], ["Mg", 0.1162, 0.8847, 0.6012], ["Mg", 0.9262, 0.797, 0.7789], ["O", 0.7426, 0.7031, 0.1623], ["O", 0.2764, 0.9143, 0.5048], ["O", 0.9567, 0.4175, 0.8379], ["Mg", 0.5031, 0.4423, 0.5475], ["Hf", 0.0426, 0.5778, 0.3395], ["O", 0.0504, 0.7555, 0.4729], ["O", 0.3857, 0.5742, 0.8599], ["Hf", 0.4007, 0.1402, 0.1708], ["Hf", 0.9614, 0.1233, 0.6179], ["Mg", 0.9576, 0.2794, 0.3287], ["Mg", 0.8609, 0.8392, 0.1748], ["O", 0.8163, 0.4694, 0.6484], ["Hf", 0.6712, 0.9545, 0.6415], ["O", 0.3341, 0.1321, 0.6028], ["O", 0.4922, 0.7879, 0.3202], ["Mg", 0.2304, 0.1035, 0.456], ["Mg", 0.6405, 0.2766, 0.3426], ["Hf", 0.7225, 0.6214, 0.6583], ["O", 0.8106, 0.0493, 0.5508], ["Mg", 0.23, 0.0814, 0.8722], ["O", 0.3481, 0.068, 0.3204], ["O", 0.5339, 0.8523, 0.7316], ["O", 0.266, 0.258, 0.826], ["O", 0.6515, 0.4307, 0.257], ["O", 0.2256, 0.6141, 0.3944], ["O", 0.3141, 0.7366, 0.1264], ["O", 0.7946, 0.1908, 0.003], ["O", 0.6307, 0.6156, 0.8161], ["O", 0.5643, 0.223, 0.18], ["O", 0.9, 0.4581, 0.3221], ["O", 0.7967, 0.7861, 0.661], ["O", 0.137, 0.9104, 0.2088], ["O", 0.6552, 0.34, 0.5152], ["O", 0.4668, 0.3312, 0.9835], ["O", 0.4107, 0.5167, 0.2649], ["Mg", 0.2326, 0.4971, 0.8921], ["O", 0.3301, 0.3073, 0.2012], ["Mg", 0.0693, 0.8982, 0.3666], ["Mg", 0.4251, 0.9313, 0.3996], ["Mg", 0.7182, 0.2838, 0.6701], ["O", 0.9493, 0.977, 0.7455], ["O", 0.2029, 0.9533, 0.7469], ["Mg", 0.5274, 0.4657, 0.881], ["Mg", 0.6092, 0.7133, 0.4304], ["O", 0.5857, 0.7842, 0.0037], ["O", 0.0843, 0.2488, 0.6894], ["O", 0.1314, 0.4327, 0.2797], ["O", 0.0364, 0.5264, 0.5259], ["O", 0.1236, 0.4091, 0.9999], ["O", 0.0583, 0.1882, 0.2053], ["O", 0.7102, 0.9654, 0.2013], ["Hf", 0.3672, 0.9409, 0.666], ["Hf", 0.0789, 0.0439, 0.1006], ["O", 0.2026, 0.284, 0.4727], ["O", 0.4541, 0.323, 0.6779], ["Mg", 0.793, 0.4465, 0.4639], ["O", 0.0806, 0.7376, 0.7099], ["Hf", 0.5045, 0.4071, 0.1511], ["O", 0.8962, 0.896, 0.3402], ["Hf", 0.874, 0.0581, 0.8941], ["Hf", 0.2058, 0.7822, 0.8428], ["Mg", 0.9901, 0.5496, 0.9681], ["Hf", 0.7141, 0.6515, 0.986], ["O", 0.9153, 0.9646, 0.0494], ["O", 0.1402, 0.6479, 0.9449], ["O", 0.6895, 0.8691, 0.4719], ["O", 0.8049, 0.1845, 0.2983], ["Hf", 0.506, 0.1774, 0.5408], ["Mg", 0.7847, 0.5299, 0.2089], ["O", 0.446, 0.3153, 0.4243], ["Mg", 0.4451, 0.233, 0.8381], ["Mg", 0.861, 0.7825, 0.4794], ["O", 0.0019, 0.6758, 0.1941]]}, "structure_after_r2scan": {"lattice_angstrom": [[11.4, -0.028, 0.201], [-0.028, 10.861, -0.194], [0.201, -0.194, 11.039]], "sites_fractional": [["Hf", 0.7522, 0.0274, 0.3698], ["O", 0.5046, 0.9814, 0.5556], ["O", 0.6711, 0.3671, 0.8261], ["O", 0.5941, 0.1097, 0.3994], ["O", 0.6215, 0.1355, 0.675], ["Hf", 0.1985, 0.6127, 0.587], ["Hf", 0.8101, 0.3471, 0.9129], ["O", 0.7562, 0.6238, 0.4606], ["O", 0.9231, 0.2863, 0.5232], ["O", 0.4171, 0.0506, 0.8309], ["O", 0.3767, 0.8206, 0.9025], ["Mg", 0.1381, 0.7472, 0.1047], ["Mg", 0.1646, 0.3194, 0.1463], ["O", 0.3172, 0.736, 0.6771], ["O", 0.3263, 0.48, 0.5535], ["O", 0.5595, 0.5481, 0.043], ["Mg", 0.5881, 0.8429, 0.1739], ["Mg", 0.7143, 0.1453, 0.1463], ["O", 0.8627, 0.7024, 0.9021], ["Hf", 0.9932, 0.4093, 0.6557], ["O", 0.0492, 0.1257, 0.9282], ["O", 0.1577, 0.8935, 0.9774], ["Hf", 0.5362, 0.9328, 0.9052], ["Mg", 0.0893, 0.2899, 0.8729], ["Mg", 0.4669, 0.675, 0.7419], ["Mg", 0.4303, 0.6748, 0.0048], ["O", 0.2577, 0.0949, 0.0623], ["O", 0.4741, 0.9848, 0.0815], ["O", 0.0713, 0.0278, 0.4985], ["O", 0.8141, 0.4922, 0.035], ["O", 0.5539, 0.6166, 0.5834], ["Mg", 0.3107, 0.9074, 0.0696], ["Mg", 0.354, 0.685, 0.2876], ["O", 0.8578, 0.207, 0.7672], ["O", 0.1667, 0.4735, 0.7178], ["O", 0.7071, 0.9801, 0.8462], ["Hf", 0.2971, 0.4117, 0.371], ["Hf", 0.2681, 0.3132, 0.6471], ["Mg", 0.121, 0.8888, 0.6004], ["Mg", 0.9281, 0.7901, 0.7656], ["O", 0.7393, 0.7095, 0.1611], ["O", 0.2832, 0.9071, 0.5079], ["O", 0.9608, 0.4197, 0.8429], ["Mg", 0.5025, 0.4442, 0.5497], ["Hf", 0.0458, 0.5791, 0.3421], ["O", 0.0254, 0.7509, 0.449], ["O", 0.3881, 0.5648, 0.8634], ["Hf", 0.4006, 0.1419, 0.1702], ["Hf", 0.96, 0.1221, 0.6151], ["Mg", 0.9532, 0.281, 0.3263], ["Mg", 0.8431, 0.8554, 0.1633], ["O", 0.8248, 0.4786, 0.6489], ["Hf", 0.6695, 0.9552, 0.6403], ["O", 0.3359, 0.1303, 0.6045], ["O", 0.4944, 0.7877, 0.3187], ["Mg", 0.2355, 0.0943, 0.4577], ["Mg", 0.6276, 0.2832, 0.3468], ["Hf", 0.7183, 0.6235, 0.6535], ["O", 0.8099, 0.0527, 0.5484], ["Mg", 0.229, 0.0819, 0.8758], ["O", 0.3496, 0.0625, 0.3169], ["O", 0.5373, 0.8499, 0.7305], ["O", 0.2605, 0.2612, 0.8283], ["O", 0.652, 0.4359, 0.2562], ["O", 0.2276, 0.6175, 0.4009], ["O", 0.3125, 0.7375, 0.1298], ["O", 0.7999, 0.1941, 0.0044], ["O", 0.6291, 0.6152, 0.8143], ["O", 0.5613, 0.2243, 0.1819], ["O", 0.9031, 0.4614, 0.3248], ["O", 0.7954, 0.7882, 0.655], ["O", 0.1247, 0.9088, 0.2061], ["O", 0.6552, 0.3436, 0.5223], ["O", 0.4682, 0.3257, 0.9866], ["O", 0.416, 0.5207, 0.2743], ["Mg", 0.2347, 0.4905, 0.8956], ["O", 0.3314, 0.3113, 0.2032], ["Mg", 0.0491, 0.9026, 0.3608], ["Mg", 0.4321, 0.9357, 0.4002], ["Mg", 0.7222, 0.282, 0.6708], ["O", 0.9528, 0.9741, 0.7374], ["O", 0.2068, 0.9521, 0.7478], ["Mg", 0.5296, 0.4605, 0.8805], ["Mg", 0.6044, 0.7085, 0.4265], ["O", 0.5855, 0.7858, 0.0012], ["O", 0.0836, 0.2473, 0.6854], ["O", 0.1378, 0.427, 0.2902], ["O", 0.0486, 0.5237, 0.5296], ["O", 0.1238, 0.4063, 0.0069], ["O", 0.0531, 0.1882, 0.2051], ["O", 0.7042, 0.9725, 0.197], ["Hf", 0.3699, 0.934, 0.6683], ["Hf", 0.0756, 0.0415, 0.0959], ["O", 0.2134, 0.2779, 0.474], ["O", 0.451, 0.3263, 0.6839], ["Mg", 0.7968, 0.4405, 0.4667], ["O", 0.0886, 0.7384, 0.7016], ["Hf", 0.5092, 0.4116, 0.1539], ["O", 0.8848, 0.9034, 0.3289], ["Hf", 0.8744, 0.0557, 0.8919], ["Hf", 0.2083, 0.7801, 0.8411], ["Mg", 0.9997, 0.5461, 0.9969], ["Hf", 0.7149, 0.6509, 0.9834], ["O", 0.9157, 0.9643, 0.0427], ["O", 0.1411, 0.6464, 0.9411], ["O", 0.6864, 0.869, 0.4682], ["O", 0.7971, 0.1943, 0.301], ["Hf", 0.5055, 0.1784, 0.5488], ["Mg", 0.7874, 0.537, 0.2162], ["O", 0.4526, 0.3141, 0.4255], ["Mg", 0.4332, 0.2316, 0.8407], ["Mg", 0.8489, 0.7831, 0.4667], ["O", 0.0144, 0.6438, 0.177]]}, "notes_on_the_results": {"known_limit": "Against 12 measured cases on GaN and SiC, ten of this method's conduction edges were within about 0.8 eV, as often high as low. MgO's was about 3 eV too low, and that of an oxide of Al and Ti 1.5 eV too high. So a change in the barrier for electrons between insulators was no better than predicting none. "}, "run_times": ["r²SCAN and HSE06 on the channel's crystal in our DFT code (8 atoms): 8 s on 16 vCPUs (Intel Xeon).", "melt, quench and vibrations of the glass with PET-MAD, 6 runs (113 atoms): 3,678 to 3,972 s each on 4 vCPUs (AMD EPYC).", "r²SCAN relaxation of the glass in our DFT code, 6 runs (113 atoms): 161 to 482 s each on 16 vCPUs (AMD EPYC, Intel Xeon).", "levels of the glass in our DFT code, once with HSE06 and twice with dielectric-dependent PBE0, 6 runs (113 atoms): 420 to 601 s each on 16 vCPUs (AMD EPYC).", "melt and quench of the insulator on the channel with PET-MAD, 10 runs (288 atoms): 984 to 3,039 s each on 16 vCPUs (AMD EPYC).", "r²SCAN relaxation of the stack in our DFT code, 10 runs (384 atoms): 205 to 358 s each on 16 vCPUs (AMD EPYC, Intel Xeon)."]}